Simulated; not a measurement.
{"formula": "YbZn13", "space_group": "Fm-3c", "property": "relaxed structure and formation energy", "method": {"name": "r²SCAN", "program": "dft", "known_error": "On alloys and other crystals with few anions or none in our tests, it missed measured formation enthalpies by 0.05 eV per atom and volumes by 1.5% on average. Its competing phases and elements may have used any of our builds. Put on one zero, their energies agreed within 0.13 meV per atom in nine of ten, but about one magnetic run in fifty ended in another state."}, "notes": ["A learned potential took the relaxation's first steps, and DFT finished it. No distortion of lower symmetry was looked for, except any that an order of spins or orbitals brings, so the crystal may be unstable against one.", "The values with spin–orbit coupling rest on a further run, with no atom moved. All the others leave it out.", "The hull is built from a list of measured and predicted phases of these elements, in the same method. Most of those were relaxed by a learned potential and then loosely by DFT, which in a few left the potential's cell as it was.", "The states at the Fermi level are averaged over about 0.1 eV.", "A label such as Zn1 counts that element's sites, in the structure's order.", "The formation energy is relative to fcc Yb and hcp Zn.", "Our list of phases has no other structure of this formula, so none was compared.", "r²SCAN binds trivalent Yb too weakly, by about 0.6 eV for each Yb atom beyond its usual error, and divalent YbCl₂ by 0.4, in our tests against measurement. It also puts Yb's filled 4f levels too high, which narrows the gap of a compound of divalent Yb or closes it."], "structure": {"cell": {"a": 11.991}, "sites": [["Yb", "8a", 0.25, 0.25, 0.25], ["Zn", "8b", 0, 0, 0], ["Zn", "96i", 0, 0.1205, 0.1797]], "relaxed_in": "r²SCAN", "before_relaxation": {"source": "a calculated one from the Materials Project", "space_group": "Fm-3c", "cell": {"a": 12.216}, "sites": [["Yb", "8a", 0.25, 0.25, 0.25], ["Zn", "8b", 0, 0, 0], ["Zn", "96i", 0, 0.1211, 0.1803]]}}, "values": {"formation_energy_eV_per_atom": -0.189, "energy_above_hull_meV_per_atom": 0, "cohesive_energy_eV_per_atom": 1.7, "band_gap_eV": 0.0, "states_at_fermi_level_per_eV_per_atom": 0.17, "unenhanced_sommerfeld_coefficient_mJ_per_K2_per_mol_of_atoms": 0.4, "density_g_per_cm3": 7.88, "volume_Å3_per_atom": 15.39, "magnetic_order": "none", "formation_energy_with_spin_orbit_eV_per_atom": -0.186, "band_gap_with_spin_orbit_eV": 0.0, "states_at_fermi_level_with_spin_orbit_per_eV_per_atom": 0.2, "dimensions_of_bonding": 3, "is_polar": false, "nearest_neighbours_Å": {"Zn–Zn": 2.5, "Yb–Zn": 3.48}, "neighbours": {"Yb": "24 Zn at 3.48 Å", "Zn1": "12 Zn at 2.59 Å [icosahedron]", "Zn2": "10 Zn at 2.50 to 2.89 Å and 2 Yb at 3.48 Å"}, "lowest_mixture_of_other_formulas": [{"formula": "YbZn11", "space_group": "I4_1/amd", "share_of_atoms": 0.857, "formation_energy_eV_per_atom": -0.216, "structure_is_from": "the Materials Project"}, {"formula": "Zn", "share_of_atoms": 0.143}], "energy_above_that_mixture_meV_per_atom": -3}, "notes_on_the_results": {"notes": ["The relaxed crystal is itself among the listed phases, one from the Materials Project, and the Materials Project or the COD lists a sample in its space group.", "No lower state came from starting with parallel or opposed spins."]}, "run_times": {"relaxation_and_ground_state": ["r²SCAN single point, 3 runs (28 atoms): from 14 s (108 k-points, light settings) to 25 s (3×3×3 k-mesh, spin-polarised) on 4 vCPUs (AMD EPYC), summing to 54 s.", "r²SCAN single point, 5 runs: from 10 s (28 atoms, 5×5×5 k-mesh, spin-polarised, light settings) to 30 s (56 atoms, 54 k-points, spin-polarised, light settings) on 16 vCPUs, summing to 77 s.", "r²SCAN relaxation (28 atoms, 5×5×5 k-mesh, 4 steps): 11 s on 16 vCPUs (AMD EPYC).", "r²SCAN single point (28 atoms, 5×5×5 k-mesh, spin-polarised, light settings): 24 s on 16 vCPUs (AMD EPYC).", "r²SCAN single point with band energies (28 atoms, 5×5×5 k-mesh, bands at 29 k-points): 14 s on 16 vCPUs (AMD EPYC).", "r²SCAN single point with density of states (28 atoms, 4×4×4 k-mesh, 8×8×8 k-mesh for the density of states): 12 s on 16 vCPUs (AMD EPYC).", "r²SCAN+SOC single point with density of states (28 atoms, 4×4×4 k-mesh, 8×8×8 k-mesh for the density of states): 45 s on 16 vCPUs (AMD EPYC).", "Together these used 52 vCPU-minutes."]}}